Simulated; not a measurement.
{"formula": "GdY2N3", "space_group": "P-3m1", "property": "band gap", "method": {"name": "HSE06, without phonons or spin–orbit coupling", "program": "dft", "known_error": "In our tests on 27 semiconductors to which it gave under 1 eV, HSE06 missed the measured gap by 0.2 eV on average."}, "notes": ["The least direct gap is taken within one spin.", "HSE06 with spin–orbit coupling isn't set up here for magnets.", "The remaining notes are on the crystal's structure and ground state.", "r²SCAN can choose the wrong magnetic order, or give one to a crystal that really has none."], "caution": "The crystal's structure or ground state is in some doubt; see the notes after the results.", "structure": {"cell": {"a": 3.48, "c": 8.529}, "sites": [["Gd", "1a", 0, 0, 0], ["Y", "2d", "1/3", "2/3", 0.3348], ["N", "1b", 0, 0, 0.5], ["N", "2d", "1/3", "2/3", 0.8305]], "relaxed_in": "r²SCAN", "starting_structure": "a calculated one from the Open Quantum Materials Database"}, "values": {"band_gap_eV": 0.69, "gap_type": "indirect", "valence_top_at": "Γ", "conduction_bottom_at": "M", "least_direct_gap_eV": 1.17, "least_direct_gap_at": "M", "band_gap_with_spin_orbit_eV": null}, "ground_state": {"method": "r²SCAN", "program": "dft", "energy_above_hull_meV_per_atom": 3, "band_gap_eV": 0.17, "magnetic_order": "ferromagnetic", "kind_of_order_is_decided_in_this_method": false}, "notes_on_the_results": {"notes": ["Both edges belong to the majority spin.", "The remaining notes are on the crystal's structure and ground state.", "The magnetic order is undecided, since the lowest states are too close to rank with confidence.", "The gap depends on the order: in r²SCAN and on the same k-points, another state, with opposed spins and no net moment, has a gap that is 0.27 eV wider."]}, "run_times": {"this_property": ["HSE06 single point with band energies, 2 runs (6 atoms, 72 k-points, bands at 1 k-point, spin-polarised): 8 to 26 s each on 16 vCPUs.", "PBEsol+U single point, 2 runs (6 atoms, 36 k-points, spin-polarised): 3 s each on 4 vCPUs (AMD EPYC).", "PBEsol+U search for the lowest filling of the orbitals (6 atoms, 36 k-points, spin-polarised, light settings): 4 s on 4 vCPUs (Intel Xeon).", "Together these used 9.7 vCPU-minutes."]}}